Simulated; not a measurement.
{"formula": "ScRhIrGa", "space_group": "Pmmm", "property": "plasma frequency and Fermi velocity", "method": {"name": "r²SCAN", "program": "The DFT code and BoltzTraP2 26.3.1", "known_error": "In our tests on 28 metals, its plasma frequencies missed the measured ones by 13% in the median and were mostly too high, most of all in the magnets Fe and FeSn, at 1.7 and 2.6 times the measured."}, "notes": ["BoltzTraP2 interpolated the bands from 1386 irreducible k-points. The sums over the Fermi surface are at 300 K, without spin–orbit coupling. The plasma frequency is Drude's, unscreened. All electrons are taken to have one mean free path λ, which isn't calculated. Correlations that make electrons heavier are left out."], "values": {"plasma_frequency_eV": 3.14, "rms_fermi_velocity_1e5_m_per_s": 6.82, "resistivity_times_mean_free_path_1e-16_ohm_m2": 35.3, "lowest_plasma_frequency_eV": 2.74, "highest_plasma_frequency_eV": 3.81, "resistivity_times_mean_free_path_along_best_axis_1e-16_ohm_m2": 24.3, "resistivity_times_mean_free_path_along_worst_axis_1e-16_ohm_m2": 47.8}, "structure": {"cell": {"a": 3.323, "b": 4.203, "c": 4.268}, "sites": [["Sc", "1a", 0, 0, 0], ["Rh", "1f", 0.5, 0.5, 0], ["Ir", "1d", 0.5, 0, 0.5], ["Ga", "1g", 0, 0.5, 0.5]], "relaxed_in": "r²SCAN", "starting_structure": "a calculated one from the Alexandria database"}, "ground_state": {"method": "r²SCAN", "program": "dft", "energy_above_hull_meV_per_atom": 19, "magnetic_order": "none"}, "notes_on_the_results": {"notes": ["The plasma frequency is 3.81 eV along a, 2.75 along c and 2.74 along b, with a root mean square of 3.14. On their own k-mesh, these sums have 0.12 states per eV and atom at the Fermi level.", "The resistivity times λ is 24.3 × 10⁻¹⁶ Ω m² along a, 43.5 along c and 47.8 along b, with a harmonic mean of 35.3.", "The remaining notes are on the crystal's structure and ground state.", "The crystal lies 19 meV per atom above another structure of this formula, one from Alexandria in space group F-43m."]}, "run_times": {"this_property": ["r²SCAN single point with band energies, 4 runs (4 atoms, 756 k-points): from 10 s (bands at 205 k-points) to 14 s (bands at 320 k-points) on 4 vCPUs (AMD EPYC), summing to 49 s.", "r²SCAN single point with band energies (4 atoms, 756 k-points, bands at 1,386 k-points): 10 s on 16 vCPUs (AMD EPYC).", "BoltzTraP2, band interpolation and Boltzmann transport, 3 runs (4 atoms): from 11 s (4 bands, 205 irreducible k-points) to 19 s (5 bands, 1,386 irreducible k-points) on 4 vCPUs (AMD EPYC), summing to 42 s.", "Together these used 8.7 vCPU-minutes."]}}